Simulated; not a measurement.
{"formula": "La2OS2", "space_group": "P2_1/c", "property": "lattice thermal conductivity", "of": {"temperature_K": 300}, "method": {"name": "the phonons' Boltzmann equation with three-phonon, four-phonon and isotope scattering, and wave-like tunnelling between branches, on forces from r²SCAN", "program": "The DFT code, phono3py 4.13 and FourPhonon 1.3, with our own scripts for the force constants", "known_error": "In our test of r²SCAN near 300 K on 44 crystals that are bonded in three dimensions, it lay typically 13% above single crystals' measured values and 50% above polycrystals', and one in ten was off by a factor of 2."}, "notes": ["The crystal is taken as perfectly ordered, and any mixing of its elements on one kind of site, as in a solid solution, would usually lower the conductivity, and greatly if their masses differ widely.", "The conductivity is a mean over directions, for the perfect lattice as it is at 0 K, whether or not that survives to this temperature.", "The force constants were fitted to the forces in 70 randomly displaced supercells, with Born charges found by perturbation theory with r²SCAN.", "The strongest bonds set the cubic forces' share, which says little of a loosely held atom.", "The carriers' medians are weighted by the heat that each mode carries, and that of the free path needn't be the product of the other two. These medians follow whichever modes still carry the heat, so more scattering can raise them.", "Branches are counted from the lowest at each wavevector.", "The phonons' mesh has 343 wavevectors, and a listed mode's share of the heat is that of all its equivalent wavevectors together. The modes nearest Γ also stand for the longer waves that the mesh misses, so their shares, and those of the lowest frequencies, depend on the mesh.", "Tunnelling between branches is in the conductivity, and is left out of the shares of the heat and of the medians.", "An element's sites are numbered in the order in which the structure lists them.", "Wavevectors q are in the reciprocal axes of the conventional cell.", "The remaining notes are on the crystal's structure and ground state.", "The gap in r²SCAN is typically 20 to 30% too narrow, by our tests."], "caution": "The crystal's structure or ground state is in some doubt; see the notes after the results.", "values": {"conductivity_W_per_m_K": 3.3, "conductivity_by_axis_W_per_m_K": {"a": 2.9, "b": 3.6, "c": 3.3}, "principal_conductivities_W_per_m_K": [2.8, 3.4, 3.6], "isotopically_pure_conductivity_W_per_m_K": 3.3, "conductivity_in_100_nm_grains_W_per_m_K": 2.2, "conductivity_by_axis_within_one_100_nm_grain_W_per_m_K": {"a": 1.9, "b": 2.5, "c": 2.2}, "frequency_below_which_heat_is_carried_in_100_nm_grains_cm-1": {"50%": 54, "90%": 139}, "percent_of_heat_by_the_lowest_three_branches_in_100_nm_grains": 61, "lattice_thermal_diffusivity_mm2_per_s": 2.0, "isochoric_heat_capacity_MJ_per_m3_K": 1.66, "heat_carriers": {"median_free_path_nm": 41, "median_speed_km_per_s": 2.4, "median_lifetime_ps": 15, "percent_of_heat_capacity_that_carries_half_the_heat": 0.76}, "frequency_below_which_heat_is_carried_cm-1": {"50%": 43, "90%": 122}, "percent_of_heat_by_frequency_cm-1": {"0 to 20": 10, "20 to 40": 34, "40 to 60": 27, "60 to 80": 9, "80 to 100": 5, "100 to 120": 5, "120 to 140": 4, "140 to 160": 2, "over 160": 5}, "percent_of_heat_by_branch": {"1": 27, "2": 23, "3": 24, "4": 3, "5": 3, "6": 1, "7 to 60": 20}, "modes_that_carry_the_most_heat": [{"branch": 3, "at": "q = (0, 1/7, 0)", "equivalent_wavevectors": 2, "frequency_cm-1": 31, "speed_km_per_s": 4.7, "lifetime_ps": 50, "percent_of_heat": 3.7}, {"branch": 3, "at": "q = (0, 0, 1/7)", "equivalent_wavevectors": 2, "frequency_cm-1": 34, "speed_km_per_s": 5.0, "lifetime_ps": 34, "percent_of_heat": 2.9}, {"branch": 3, "at": "q = (1/7, 1/7, 0)", "equivalent_wavevectors": 4, "frequency_cm-1": 42, "speed_km_per_s": 4.6, "lifetime_ps": 24, "percent_of_heat": 2.7}, {"branch": 3, "at": "q = (1/7, 0, 0)", "equivalent_wavevectors": 2, "frequency_cm-1": 26, "speed_km_per_s": 4.7, "lifetime_ps": 44, "percent_of_heat": 2.6}, {"branch": 1, "at": "q = (0, 1/7, 1/7)", "equivalent_wavevectors": 4, "frequency_cm-1": 23, "speed_km_per_s": 2.4, "lifetime_ps": 66, "percent_of_heat": 2.2}, {"branch": 3, "at": "q = (0, 1/7, 1/7)", "equivalent_wavevectors": 4, "frequency_cm-1": 46, "speed_km_per_s": 4.6, "lifetime_ps": 16, "percent_of_heat": 2.0}, {"branch": 1, "at": "q = (1/7, 1/7, 0)", "equivalent_wavevectors": 4, "frequency_cm-1": 20, "speed_km_per_s": 2.4, "lifetime_ps": 50, "percent_of_heat": 1.6}, {"branch": 1, "at": "q = (1/7, 0, 0)", "equivalent_wavevectors": 2, "frequency_cm-1": 13, "speed_km_per_s": 2.5, "lifetime_ps": 92, "percent_of_heat": 1.6}], "heat_capacity_weighted_anharmonic_linewidth_percent_of_frequency": 2.0, "cubic_forces_at_classical_thermal_displacements_percent_of_harmonic": 15, "four_phonon_percent_of_heat_carrying_phonons_scattering": 3, "tunnelling_percent_of_conductivity": 7}, "structure": {"cell": {"a": 8.712, "b": 7.338, "c": 7.202, "beta": 98.09}, "sites": [["La", "4e", 0.083, 0.1306, 0.3098], ["La", "4e", 0.3606, 0.5558, 0.2474], ["O", "4e", 0.117, 0.0876, 0.65], ["S", "4e", 0.1717, 0.6522, 0.554], ["S", "4e", 0.421, 0.2269, 0.4731]], "relaxed_in": "r²SCAN", "starting_structure": "a calculated one from the Materials Project"}, "ground_state": {"method": "r²SCAN", "program": "dft", "energy_above_hull_meV_per_atom": 0, "magnetic_order": "none"}, "notes_on_the_results": {"notes": ["The direction of the lowest principal value lies 18° from the normal to b and c.", "The conductivity would be 3% higher without four-phonon scattering, and unchanged in the relaxation-time approximation.", "Our own correction for the longest sound waves, which phono3py's mesh samples poorly, gives 14% of the conductivity.", "The grains' walls are taken to scatter every phonon. The conductivity in grains includes 0.24 W/(m K) of tunnelling, which was calculated again with the walls' scattering added to the modes' widths. The values by axis within one grain include tunnelling.", "Tunnelling isn't calculated again for the mean values without four-phonon scattering and with one isotope of each element, but is held at 0.24 W/(m K).", "By the fitted force constants, the lowest optical mode at Γ is 64 cm⁻¹, with 82% of its kinetic energy on La (77% on La1) and 16% on S (16% on S1); and the lowest mode of the waves that double the cell, at q = (1/2, 0, 0), is 44 cm⁻¹, moving the atoms mostly along c, with 83% of its kinetic energy on La (71% on La1 and 13% on La2) and 11% on S (10% on S1). A mode can be low because its atoms are heavy, so these shares needn't show which atom is held most loosely.", "A separate calculation of its harmonic spectrum, by frozen waves, found no imaginary mode at its own wavevectors.", "The remaining notes are on the crystal's structure and ground state.", "Learned potentials relaxed some other structures of this formula and put them higher, and DFT didn't calculate them, so one may still be lower."]}, "run_times": {"this_property": ["Drawing of randomly displaced supercells: 2 s on 4 vCPUs (Intel Xeon).", "r²SCAN single point, 74 runs: from 8 s (80 atoms, 2 k-points) to 42 s (100 atoms, 6 k-points) on 16 vCPUs (AMD EPYC), summing to 24 min.", "r²SCAN DFPT permittivity and Born charges with their ground state (20 atoms, 36 k-points, further k-points of its own for the field's response): 45 s on 16 vCPUs (AMD EPYC).", "phono3py and FourPhonon, phonon Boltzmann transport with three-phonon scattering and randomly sampled four-phonon processes, after a fit of force constants to given forces (20 atoms, 343 three-phonon q-points): 5.4 min on 16 vCPUs (Intel Xeon).", "Together these used 8.1 vCPU-hours."]}}